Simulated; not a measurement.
{"formula": "Nb2B3", "space_group": "Cmcm", "property": "lattice thermal conductivity", "of": {"temperature_K": 600}, "method": {"name": "the phonons' Boltzmann equation with three-phonon, four-phonon and isotope scattering but none by electrons, and wave-like tunnelling between branches, on forces from r²SCAN", "program": "The DFT code, phono3py 4.13 and FourPhonon 1.3, with our own scripts for the force constants", "known_error": "In our test on six metals, against the lattice's part in published calculations that have the electrons' scattering, three came within 15% and three were about 2 to 4 times too high, and four carbides and nitrides that we checked for their high values were 4 to 9 times too high."}, "notes": ["The conductivity is a mean over directions, for the perfect lattice as it is at 0 K, whether or not that survives to this temperature.", "The force constants were fitted to the forces in 128 randomly displaced supercells, without the long-range forces of Born charges, which need a gap.", "In r²SCAN the crystal has no gap, or one of under 0.1 eV. Heat that electrons carry, which is most of a good metal's, is left out, and so is their scattering of phonons. In our test, InAs, InSb and black phosphorus, whose calculated gaps are under 0.1 eV, came within 13% of their measured conductivities. Cu, TiC and θ-TaN came within 15% of the lattice's part in published calculations that have that scattering, but W was 4 times as high. Al was about 2 to 3.5 times as high as published even without it.", "The strongest bonds set the cubic forces' share, which says little of a loosely held atom.", "The carriers' medians are weighted by the heat that each mode carries, and that of the free path needn't be the product of the other two. These medians follow whichever modes still carry the heat, so more scattering can raise them.", "Branches are counted from the lowest at each wavevector.", "The phonons' mesh has 1,014 wavevectors, and a listed mode's share of the heat is that of all its equivalent wavevectors together. The modes nearest Γ also stand for the longer waves that the mesh misses, so their shares, and those of the lowest frequencies, depend on the mesh.", "Tunnelling between branches is in the conductivity, and is left out of the shares of the heat and of the medians. Tunnelling isn't calculated again for any figure in grains, with one isotope or without four-phonon scattering.", "The grains' walls are taken to scatter every phonon.", "The heat capacity and the diffusivity too are the vibrations' alone.", "The supercells' electrons are smeared by 0.2 eV, which weakens any anomaly that comes from the Fermi surface.", "Wavevectors q are in the reciprocal axes of the conventional cell."], "caution": "Some of these results are doubtful; see the notes after them.", "structure": {"cell": {"a": 3.308, "b": 19.487, "c": 3.128}, "sites": [["Nb", "4c", 0, 0.0689, 0.25], ["Nb", "4c", 0, 0.7975, 0.25], ["B", "4c", 0, 0.3844, 0.25], ["B", "4c", 0, 0.477, 0.25], ["B", "4c", 0, 0.6652, 0.25]], "relaxed_in": "r²SCAN", "starting_structure": "a calculated one from the Materials Project"}, "values": {"conductivity_W_per_m_K": 25, "conductivity_by_axis_W_per_m_K": {"a": 26, "b": 17, "c": 31}, "isotopically_pure_conductivity_W_per_m_K": 26, "conductivity_in_100_nm_grains_W_per_m_K": 15, "lattice_thermal_diffusivity_mm2_per_s": 6.8, "isochoric_heat_capacity_MJ_per_m3_K": 3.68, "heat_carriers": {"median_free_path_nm": 65, "median_speed_km_per_s": 4.3, "median_lifetime_ps": 14, "percent_of_heat_capacity_that_carries_half_the_heat": 1.6}, "frequency_below_which_heat_is_carried_cm-1": {"50%": 143, "90%": 212}, "percent_of_heat_by_frequency_cm-1": {"0 to 100": 24, "100 to 150": 31, "150 to 200": 31, "200 to 250": 8, "250 to 300": 1, "over 300": 4}, "percent_of_heat_by_branch": {"1": 26, "2": 16, "3": 29, "4": 7, "5": 9, "6": 3, "7 to 30": 10}, "modes_that_carry_the_most_heat": [{"branch": 3, "at": "q = (1/13, 0, 0)", "equivalent_wavevectors": 2, "frequency_cm-1": 64, "speed_km_per_s": 7.9, "lifetime_ps": 67, "percent_of_heat": 2.9}, {"branch": 3, "at": "q = (2/13, 0, 0)", "equivalent_wavevectors": 2, "frequency_cm-1": 121, "speed_km_per_s": 6.8, "lifetime_ps": 98, "percent_of_heat": 2.0}, {"branch": 3, "at": "q = (1/13, 1/3, 1/13)", "equivalent_wavevectors": 8, "frequency_cm-1": 111, "speed_km_per_s": 7.9, "lifetime_ps": 16, "percent_of_heat": 1.9}, {"branch": 3, "at": "q = (0, 0, 1/13)", "equivalent_wavevectors": 2, "frequency_cm-1": 73, "speed_km_per_s": 8.6, "lifetime_ps": 32, "percent_of_heat": 1.7}, {"branch": 3, "at": "q = (0, 1/3, 1/13)", "equivalent_wavevectors": 4, "frequency_cm-1": 88, "speed_km_per_s": 8.4, "lifetime_ps": 21, "percent_of_heat": 1.6}, {"branch": 1, "at": "q = (1/13, 1/3, 1/13)", "equivalent_wavevectors": 8, "frequency_cm-1": 64, "speed_km_per_s": 5.0, "lifetime_ps": 28, "percent_of_heat": 1.4}, {"branch": 3, "at": "q = (1/13, 1/3, 0)", "equivalent_wavevectors": 4, "frequency_cm-1": 84, "speed_km_per_s": 8.3, "lifetime_ps": 18, "percent_of_heat": 1.4}, {"branch": 3, "at": "q = (2/13, 1/3, 0)", "equivalent_wavevectors": 4, "frequency_cm-1": 132, "speed_km_per_s": 6.7, "lifetime_ps": 34, "percent_of_heat": 1.3}], "heat_capacity_weighted_anharmonic_linewidth_percent_of_frequency": 1.1, "cubic_forces_at_classical_thermal_displacements_percent_of_harmonic": 17, "four_phonon_percent_of_heat_carrying_phonons_scattering": 5, "tunnelling_percent_of_conductivity": 2}, "ground_state": {"method": "r²SCAN", "program": "dft", "energy_above_hull_meV_per_atom": 0, "magnetic_order": "none"}, "notes_on_the_results": {"notes": ["Its phonons live so long that scattering by electrons, which is left out, may well dominate. So the conductivity may be several times too high, and fall too fast with temperature.", "The conductivity would be 7% higher without four-phonon scattering, and 3% lower in the relaxation-time approximation.", "Our own correction for the longest sound waves, which phono3py's mesh samples poorly, gives 8% of the conductivity.", "A separate calculation of its harmonic spectrum, by frozen waves, found no imaginary mode at its own wavevectors."]}, "run_times": {"this_property": ["Drawing of randomly displaced supercells: 2 s on 4 vCPUs (Intel Xeon).", "r²SCAN single point, 132 runs: from 6 s (30 atoms, 72 k-points) to 52 s (50 atoms, 100 k-points) on 16 vCPUs, summing to 40 min.", "phono3py and FourPhonon, phonon Boltzmann transport with three-phonon scattering and randomly sampled four-phonon processes, after a fit of force constants to given forces (10 atoms, 1,014 three-phonon q-points): 5.4 min on 16 vCPUs (AMD EPYC).", "Together these used 12 vCPU-hours."]}}